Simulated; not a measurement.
{"formula": "C7H9FO3", "space_group": "P2_12_12_1", "property": "orbital make-up of the electronic states", "method": {"name": "r²SCAN+rVV10, with Löwdin's projections of the states", "program": "our DFT code", "known_error": "In our tests on 61 crystals, our DFT code and VASP agreed within 0.05 eV on a centre and 1 point on a share nine times in ten, but another choice of orbitals often changes a share by 10 to 60% of itself, and typically moves a centre by 0.1 eV, or by 0.3 for an early metal's d and 0.7 for a metal's p."}, "notes": ["Our DFT code projects the states on free atoms' orbitals, made orthogonal by Löwdin's method, and our own script averages over energy, so counts and shares are approximate.", "A shell's centre is the mean energy of the middle 80% of its filled states, over all its element's atoms, and its marks are the means around their 10% and 90% points. Its count includes its share of the bonds, so a formally empty shell has one too.", "What a shell has below the lowest energy that is counted, as in the 2s bands of N, O and F, is left out, so its count can be short.", "Energies are from the valence-band top, and states are counted down to −12 eV. A shell may have gaps between its marks, so its centre is a mean and needn't be a level. Weight in a distant band can pull a mark far out, and the centre too.", "The shares of the highest filled and the lowest empty state are means over any states that are degenerate with them. Those within 0.3 eV can differ, since a flatter band nearby can outweigh that state.", "The rest of the states lies in shells that aren't named, such as most elements' outer s, or in no orbital, as between the atoms.", "The remaining notes are on the crystal's structure and ground state.", "In a crystal of molecules, the gap in r²SCAN+rVV10 was typically 35 to 45% narrower than by G₀W₀ in our tests."], "values": {"filled_shells": {"C 2p": {"electrons_per_atom": 2.6, "centre_eV": -4.79, "lower_mark_eV": -8.8, "upper_mark_eV": -0.9}, "H 1s": {"electrons_per_atom": 0.6, "centre_eV": -5.14, "lower_mark_eV": -9.9, "upper_mark_eV": -1.8}, "O 2p": {"electrons_per_atom": 4.7, "centre_eV": -3.21, "lower_mark_eV": -7.6, "upper_mark_eV": -0.2}, "F 2p": {"electrons_per_atom": 5.4, "centre_eV": -4.44, "lower_mark_eV": -7.7, "upper_mark_eV": -2.4}}, "shares_within_0.3_eV_of_the_valence_band_top_percent": {"O 2p": 63, "C 2p": 27, "H 1s": 4, "F 2p": 2, "the rest": 3}, "shares_within_0.3_eV_of_the_conduction_band_bottom_percent": {"C 2p": 69, "O 2p": 20, "H 1s": 8, "the rest": 3}, "shares_of_the_highest_filled_state_percent": {"O 2p": 63, "C 2p": 28, "H 1s": 3, "F 2p": 2, "the rest": 3}, "shares_of_the_lowest_empty_state_percent": {"C 2p": 68, "O 2p": 21, "H 1s": 8, "the rest": 3}}, "structure": {"cell": {"a": 4.435, "b": 10.518, "c": 15.406}, "sites": [["C", "4a", 0.1003, 0.1186, 0.4105], ["C", "4a", 0.1008, 0.1338, 0.2504], ["C", "4a", 0.174, 0.2054, 0.3333], ["C", "4a", 0.1726, 0.0563, 0.824], ["C", "4a", 0.2087, 0.9849, 0.7447], ["C", "4a", 0.1837, 0.0791, 0.9841], ["C", "4a", 0.2534, 0.9915, 0.4027], ["H", "4a", -0.0055, 0.6705, 0.8331], ["H", "4a", 0.0106, 0.2321, 0.5075], ["H", "4a", 0.0343, 0.291, 0.3375], ["H", "4a", 0.017, 0.028, 0.0232], ["H", "4a", 0.1173, 0.9173, 0.5259], ["H", "4a", 0.1379, 0.6068, 0.2495], ["H", "4a", 0.0666, 0.149, 0.8187], ["H", "4a", 0.1446, 0.6014, 0.0901], ["H", "4a", 0.1017, 0.1748, 0.9707], ["O", "4a", 0.0172, 0.7637, 0.8349], ["O", "4a", 0.0925, 0.0164, 0.6752], ["O", "4a", 0.182, 0.1783, 0.4895], ["F", "4a", 0.1501, 0.2104, 0.1784]], "relaxed_in": "r²SCAN+rVV10", "starting_structure": "a measured one from the Crystallography Open Database"}, "ground_state": {"method": "r²SCAN+rVV10", "program": "our DFT code", "energy_above_hull_meV_per_atom": 240, "magnetic_order": "none"}, "notes_on_the_results": {"notes": ["The remaining notes are on the crystal's structure and ground state.", "Its volume ends 8% smaller than in the measured structure from which it began. The calculation leaves out thermal and zero-point expansion."]}, "run_times": {"this_property": ["Our DFT code, r²SCAN+rVV10 single point with density of states (80 atoms, 54 k-points, 312-point k-mesh for the density of states): 5.7 min on 16 vCPUs (Intel Xeon)."]}}